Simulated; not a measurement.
{"formula": "HfVMo", "space_group": "Imma", "property": "orbital make-up of the electronic states", "method": {"name": "r²SCAN, with Löwdin's projections of the states", "program": "our DFT code", "known_error": "In our tests on 61 crystals, our DFT code and VASP agreed within 0.05 eV on a centre and 1 point on a share nine times in ten, but another choice of orbitals often changes a share by 10 to 60% of itself, and typically moves a centre by 0.1 eV, or by 0.3 for an early metal's d and 0.7 for a metal's p."}, "notes": ["Our DFT code projects the states on free atoms' orbitals, made orthogonal by Löwdin's method, and our own script averages over energy, so counts and shares are approximate.", "A shell's centre is the mean energy of the middle 80% of its filled states, over all its element's atoms, and its marks are the means around their 10% and 90% points. Its count includes its share of the bonds, so a formally empty shell has one too.", "Energies are from the Fermi level, and states are counted down to −17 eV. A shell may have gaps between its marks, so its centre is a mean and needn't be a level. Weight in a distant band can pull a mark far out, and the centre too.", "Densities of states are of both spins, and are converged to about 5%, except beside narrow peaks and in dips. Those at the Fermi level are averaged over about 0.1 eV, so beside a steep edge they take in its tail.", "The rest of the states lies in shells that aren't named, such as most elements' outer s, or in no orbital, as between the atoms. Most metals' empty p shells aren't projected on, so their neighbours' counts and shares take in part of that weight.", "These states are calculated without spin–orbit coupling, which would split Hf 5d."], "values": {"filled_shells": {"Hf 5d": {"electrons_per_atom": 3.0, "centre_eV": -1.36, "lower_mark_eV": -3.4, "upper_mark_eV": -0.2}, "V 3d": {"electrons_per_atom": 3.9, "centre_eV": -1.2, "lower_mark_eV": -3.1, "upper_mark_eV": -0.2}, "Mo 4d": {"electrons_per_atom": 5.4, "centre_eV": -1.95, "lower_mark_eV": -3.6, "upper_mark_eV": -0.6}}, "states_at_the_fermi_level_per_eV_per_atom": 1.11, "mean_states_per_eV_per_atom_in_ranges_from_the_fermi_level": {"−1.5 to 0 eV": 1.63, "−0.3 to 0 eV": 1.58, "0 to 0.3 eV": 0.68, "0 to 1.5 eV": 0.66}, "shares_at_the_fermi_level_percent": {"V 3d": 44, "Hf 5d": 27, "Mo 4d": 13, "the rest": 16}, "states_at_the_fermi_level_per_eV_per_atom_of_its_element": {"Hf 5d": 0.89, "V 3d": 1.48, "Mo 4d": 0.42}}, "structure": {"cell": {"a": 5.204, "b": 5.305, "c": 7.375}, "sites": [["Hf", "4e", 0, 0.25, 0.6252], ["V", "4a", 0, 0, 0], ["Mo", "4c", 0.25, 0.25, 0.25]], "relaxed_in": "r²SCAN", "starting_structure": "a calculated one, made by putting other elements into a structure from the Materials Project or the Crystallography Open Database and relaxing it with the learned potential PET-OMat"}, "ground_state": {"method": "r²SCAN", "program": "our DFT code", "energy_above_hull_meV_per_atom": 0, "magnetic_order": "none"}, "notes_on_the_results": {"notes": ["Within 1.5 eV of the Fermi level the density of states, per eV and atom and averaged over about 0.1 eV, is highest (1.90) at −0.35 eV. It stays above half of that from −1.68 to +0.08 eV, which reaches beyond those 1.5 eV. Within 1.5 eV of the Fermi level it is lowest (0.45) at +0.55 eV."]}, "run_times": {"this_property": ["Our DFT code, r²SCAN single point with density of states (6 atoms, 8×8×8 k-mesh, 16×16×16 k-mesh for the density of states): 23 s on 16 vCPUs (AMD EPYC)."]}}